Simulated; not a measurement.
{"formula": "V3Fe4Al", "space_group": "Pmmm", "property": "plasma frequency and Fermi velocity", "method": {"name": "r²SCAN", "program": "The DFT code and BoltzTraP2 26.3.1", "known_error": "In our tests on 28 metals, its plasma frequencies missed the measured ones by 13% in the median and were mostly too high, most of all in the magnets Fe and FeSn, at 1.7 and 2.6 times the measured."}, "notes": ["BoltzTraP2 interpolated the bands from 2208 irreducible k-points. The sums over the Fermi surface are at 300 K, without spin–orbit coupling. The plasma frequency is Drude's, unscreened. All electrons are taken to have one mean free path λ, which isn't calculated. Correlations that make electrons heavier are left out.", "These are the figures of the magnetic order that is given, and can change much with that order.", "The remaining notes are on the crystal's structure and ground state.", "r²SCAN puts the magnetic metals Cr, Fe and Co too low in energy beside many of their compounds, so one that has been made can seem unstable, most of all where that element is among its competing phases.", "r²SCAN can give a metal moments that are too large, or that the real one lacks, and can choose the wrong order."], "caution": "The crystal's structure or ground state is in some doubt; see the notes after the results.", "structure": {"cell": {"a": 2.934, "b": 4.148, "c": 8.233}, "sites": [["V", "1a", 0, 0, 0], ["V", "2r", 0, 0.5, 0.2548], ["Fe", "1f", 0.5, 0.5, 0], ["Fe", "1h", 0.5, 0.5, 0.5], ["Fe", "2s", 0.5, 0, 0.2426], ["Al", "1c", 0, 0, 0.5]], "relaxed_in": "r²SCAN", "starting_structure": "a calculated one from the Alexandria database"}, "values": {"plasma_frequency_eV": 3.63, "rms_fermi_velocity_1e5_m_per_s": 2.54, "resistivity_times_mean_free_path_1e-16_ohm_m2": 11.1, "lowest_plasma_frequency_eV": 2.98, "highest_plasma_frequency_eV": 4.27, "resistivity_times_mean_free_path_along_best_axis_1e-16_ohm_m2": 8.7, "resistivity_times_mean_free_path_along_worst_axis_1e-16_ohm_m2": 14.3, "spin_polarisation_of_current_percent": 31}, "ground_state": {"method": "r²SCAN", "program": "dft", "energy_above_hull_meV_per_atom": 93, "magnetic_order": "ferrimagnetic", "kind_of_order_is_decided_in_this_method": false}, "notes_on_the_results": {"notes": ["The plasma frequency is 4.27 eV along a, 3.51 along b and 2.98 along c, with a root mean square of 3.63.", "The resistivity times λ is 8.70 × 10⁻¹⁶ Ω m² along a, 11.6 along b and 14.3 along c, with a harmonic mean of 11.1.", "The mean plasma frequency is 2.93 eV for the majority spin and 2.13 eV for the minority spin, which add in squares. In these sums the two spins have 0.38 and 0.60 states per eV and atom, with root-mean-square velocities of 3.31 and 1.90 × 10⁵ m/s. With one relaxation time, the current's spin polarisation is 31%, in favour of the majority spin.", "The remaining notes are on the crystal's structure and ground state.", "The magnetic order is undecided, since the lowest states are too close to rank with confidence."]}, "run_times": {"this_property": ["r²SCAN single point with band energies, 11 runs (8 atoms, 864 k-points, spin-polarised): from 17 s (bands at 424 k-points) to 29 s (bands at 552 k-points) on 16 vCPUs (AMD EPYC), summing to 4.2 min.", "BoltzTraP2, band interpolation and Boltzmann transport, 4 runs (8 atoms, 18 bands): from 7 s (138 irreducible k-points) to 50 s (2,208 irreducible k-points) on 4 vCPUs (AMD EPYC), summing to 77 s.", "Together these used 72 vCPU-minutes."]}}